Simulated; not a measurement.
{"formula": "SrSnO3", "space_group": "Pnma", "property": "vacancy", "of": {"defect": "Sr vacancy", "charge": 0}, "method": {"name": "r²SCAN supercell, relaxed in a fixed cell", "program": "dft", "known_error": "In 25 pure metals the vacancy's energy was 0.3 eV from the measured one on average and up to 1.1 eV off, and five vacancies other than O's in compounds with a gap were 0.2 to 1.1 eV too low; no alloy or metallic compound was checked, and of magnetic compounds only two oxides, whose O vacancies were 0.3 and 0.9 eV too high."}, "notes": ["It is in a supercell of 80 atoms that repeats every 11.4 Å.", "In the compound the chemical potential of Sr is at most its element's, and wherever it is lower, the vacancy costs less by as much.", "Only the neutral defect was calculated, though in a crystal with a gap a charged one may cost less.", "The values leave out spin–orbit coupling.", "The remaining notes are on the crystal's structure and ground state.", "The gap in r²SCAN is typically 20 to 30% too narrow, by our tests."], "caution": "Some of these results are doubtful; see the notes after them.", "structure": {"cell": {"a": 5.73, "b": 8.087, "c": 5.721}, "sites": [["Sr", "4c", 0.0268, 0.25, 0.4944], ["Sn", "4a", 0, 0, 0], ["O", "4c", 0.4865, 0.25, 0.5673], ["O", "8d", 0.2178, 0.5354, 0.7174]], "relaxed_in": "r²SCAN", "starting_structure": "a measured one from the Crystallography Open Database"}, "values": {"formation_energy_with_its_atom_put_in_its_element_eV": 10.2, "the_same_with_no_atom_moved_eV": 11.08, "element_as": "fcc Sr (space group Fm-3m, ferromagnetic in r²SCAN, unlike the real metal; the moments lower that metal by about 8 meV per Sr atom)", "change_of_net_moment_muB": 1.8}, "ground_state": {"method": "r²SCAN", "program": "dft", "energy_above_hull_meV_per_atom": 0, "magnetic_order": "none"}, "notes_on_the_results": {"notes": ["Relaxing moves the nearest atoms: 8 O by 0.16 Å outwards on average.", "The crystal's gap in r²SCAN is 2.62 eV, and the vacancy leaves 2.0 holes in the valence band or near it. Electrons or holes crowd the band of so small a cell, and an estimate of that, 0.03 eV, has been taken off the energy.", "Many real oxides, nitrides and halides trap a hole on one or two anions beside a cation's vacancy, and a functional without exact exchange tends to spread it. So such a vacancy's empty levels may lie much deeper in the gap, and nothing here shows that it is a shallow acceptor.", "A learned potential (PET-OMat) gave DFT its first guess, and found no other low minimum by pushing the atoms around this vacancy. Four further starting structures for DFT had a new bond between two of the vacancy's anions. Those gave no clearly lower form. Also relaxed: the same site from a starting structure with bonded anions, 0.65 eV higher (its largest move is O's 1.38 Å and its shortest new contact is O–O at 1.53 Å); the same site from a starting structure with bonded anions, 0.80 eV higher (its largest move is O's 1.30 Å and its shortest new contact is O–O at 1.53 Å); the same site from a starting structure with bonded anions, 0.98 eV higher (its largest move is O's 1.44 Å and its shortest new contact is O–O at 1.53 Å); the same site from a starting structure with bonded anions, 1.01 eV higher."]}, "run_times": {"this_property": ["The learned potential PET-OMat, relaxations of a supercell with a vacancy (79 atoms, 1 defect position): 2.1 min on 16 vCPUs (AMD EPYC).", "r²SCAN relaxation in a fixed cell, 7 runs (8 k-points): from 27 s (79 atoms, 4 steps) to 81 s (79 atoms, 11 steps) on 16 vCPUs, summing to 7.1 min.", "r²SCAN single point, 14 runs (79 atoms, spin-polarised): from 44 s (8 k-points) to 85 s (16 k-points) on 16 vCPUs (AMD EPYC), summing to 13 min.", "r²SCAN single point, 2 runs (20 atoms): 12 s (32 k-points) and 15 s (64 k-points) on 4 vCPUs (AMD EPYC).", "Together these used 5.9 vCPU-hours.", "Its runs, timed or not, include those on the perfect crystal, but not any shared ones behind its element's energy."]}}